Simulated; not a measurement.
{"formula": "BaCuB2O5", "space_group": "C2", "property": "the electronic and static permittivities, Born charges and optical vibrations at Γ", "method": {"name": "the dielectric response, starting from the crystal as relaxed in PBE", "program": "our DFT code", "run_in": "PBE", "as_run": ["Our DFT code calculated the response to a field and the vibrations at Γ by perturbation theory in PBE, for the relaxed crystal, in its magnetic order."], "by_quantity": ["birefringence: PBE, of the electrons alone, at long wavelengths; in size", "refractive index: PBE, of the electrons alone, at long wavelengths"], "in_general": "Perturbation theory gives the electronic permittivity and, except in most magnets, the Born charges. Where it can't take the ground state's functional, another stands in. Harmonic vibrations give the ions' part. Against measurements, r²SCAN's electronic permittivity was typically 5% off (HSE06's 2%), at worst 31% high or 66% low, and the top frequency 3%. Across 120 crystals, r²SCAN's static permittivity was typically 4% off below 20, and 21% above. Our DFT code gives the electrons' response and force constants. A repeat uses VASP. Our own scripts take slopes where runs give only forces or Berry phases, impose symmetry and sum rules, find the modes, and apply Gonze and Lee's formulas.", "caveats": ["In our tests r²SCAN's ε∞ was 7% above measurement in GaAs, but 29% in Cu₂O, whose band edge has d states."]}, "notes": ["Our DFT code calculated the response to a field and the vibrations at Γ by perturbation theory in PBE, for the relaxed crystal, in its magnetic order."], "caution": "Some of these results are doubtful; see the notes after them.", "values": {"electronic_permittivity": 3.96, "static_permittivity": 9.8, "refractive_index": 1.989, "birefringence": 0.537, "lowest_optical_vibration_at_Γ_in_cm⁻¹": 82, "highest_vibration_at_Γ_without_the_longitudinal_shift_in_cm⁻¹": 1303, "highest_vibration_at_Γ_with_the_longitudinal_shift_in_cm⁻¹": 1386}, "structure": {"cell": {"a": 6.486, "b": 9.243, "c": 4.14, "beta": 96.66}, "sites": [["Ba", "2a", 0, 0, 0], ["Cu", "2b", 0, 0.5877, 0.5], ["B", "4c", 0.1797, 0.3037, 0.4061], ["O", "2b", 0, 0.2346, 0.5], ["O", "4c", 0.1883, 0.7236, 0.7537], ["O", "4c", 0.2193, 0.4471, 0.4707]], "relaxed_in": "PBE", "starting_structure": "a measured one from the Crystallography Open Database"}, "notes_on_the_results": {"notes": ["Electronic permittivity ε∞, with the ions held: 4.91 along b, and from 2.82 to 4.13 in the plane of a and c, with a mean of 3.96. Well below the gap and above the vibrations, the mean gives a refractive index of 1.989, and the birefringence is 0.537. In PBE, whose gaps are usually too narrow, the least direct gap is only 1.00 eV, so the index and the figures that follow from it may be too large. In our tests r²SCAN's ε∞ was 7% above measurement in GaAs, but 29% in Cu₂O, whose band edge has d states.", "Born charges in e, as means over directions: Ba +2.71 (principal values +2.48, +2.67 and +2.98), Cu +1.70 (principal values +0.71, +2.13 and +2.25), B +2.11 (principal values +0.35, +2.55 and +3.42), O1 −1.67 (principal values −2.78, −1.54 and −0.69), O2 −1.84 (principal values −3.03, −1.34 and −1.14), O3 −1.64 (principal values −2.41, −1.46 and −1.05).", "Static permittivity, with the ions free and the cell held: 12.5 along b, and from 7.36 to 9.54 in the plane of a and c, with a mean of 9.79. Of the 5.83 that the ions add to the mean, 1.67 comes from the vibration at 82 cm⁻¹ (kinetic energy 53% Ba, 23% Cu and 19% O), 1.06 from that at 92 cm⁻¹ (51% Ba, 34% Cu and 13% O) and 0.50 from that at 182 cm⁻¹ (78% O and 15% Cu). The polar vibrations' mean frequency, weighted by what each adds and taken over inverse squares, is 112 cm⁻¹.", "Optical vibrations at Γ, without the longitudinal shift, run from 82 to 1303 cm⁻¹, and number 24. The lowest one's kinetic energy is 53% Ba, 23% Cu and 19% O, and the highest one's 75% B and 25% O. With the field that a long polar wave brings, the highest frequency in any direction is 1386 cm⁻¹."], "on_the_method": {"caveats": ["In PBE, whose gaps are usually too narrow, the least direct gap is only 1.00 eV, so the index and the figures that follow from it may be too large."]}}, "run_times": {"this_calculation": ["Our DFT code, PBE DFPT Γ-point phonons, permittivity and Born charges with their ground state (18 atoms, 96 k-points, 384-point k-mesh for the field's response in a reduced basis, spin-polarised): 11 min on 16 vCPUs (AMD EPYC)."]}}